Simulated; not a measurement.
{"formula": "C8H8O2", "space_group": "P2_1/c", "property": "point defect", "of": {"defect": "F on O's site", "site": ["O", "4e", 0.1147, 0.0512, 0.872]}, "method": {"name": "r²SCAN+rVV10 supercell at one k-point, searched from several starting structures in PBEsol, corrected for its size, and set against HSE06's band edges", "program": "VASP 6.6.1, with our DFT code for the band edges and the permittivity, and pydefect 0.10.1 for the correction"}, "notes": ["Charges from +1 to −1 were calculated, in a supercell of 144 atoms whose images lie 11.1 Å apart. There, at one mean-value k-point, away from Γ, VASP relaxed 13 defect structures with PBEsol, and then, with r²SCAN+rVV10, the best at each charge that the defect held. A relaxation stops, often at its first step in the second functional, once it is predicted to gain under 4 meV more in the first or 8 meV in the second, and that gain is counted. One that runs out of steps may have up to 50 meV left. The size correction (after Kumagai and Oba) uses a static permittivity of 2.7 to 4.7 by axis. Of two sites it is on the one that is lowest at a charge of +1, by 0.31 eV in PBEsol. Its other charges were started only there, and on another site its levels may differ.", "The remaining notes are on the crystal's structure and ground state.", "In a crystal of molecules, the gap in r²SCAN+rVV10 was typically 35 to 45% narrower than by G₀W₀ in our tests."], "caution": "Some of these results are doubtful; see the notes after them.", "structure": {"cell": {"a": 7.35, "b": 8.375, "c": 10.634, "beta": 93.59}, "sites": [["C", "4e", 0.1128, 0.1724, 0.3382], ["C", "4e", 0.1567, 0.0202, 0.3786], ["C", "4e", 0.1624, 0.1965, 0.9147], ["C", "4e", 0.2496, 0.5066, 0.996], ["C", "4e", 0.2574, 0.2208, 0.0315], ["C", "4e", 0.2855, 0.6715, 0.0369], ["C", "4e", 0.2988, 0.1256, 0.5715], ["C", "4e", 0.3763, 0.7026, 0.1647], ["H", "4e", 0.0399, 0.1925, 0.2479], ["H", "4e", 0.1162, 0.581, 0.8201], ["H", "4e", 0.1652, 0.5343, 0.4275], ["H", "4e", 0.2953, 0.1187, 0.0902], ["H", "4e", 0.2977, 0.6513, 0.2387], ["H", "4e", 0.3692, 0.1085, 0.6631], ["H", "4e", 0.3891, 0.6691, 0.6791], ["H", "4e", 0.5117, 0.6478, 0.1725], ["O", "4e", 0.1147, 0.0512, 0.872], ["O", "4e", 0.24, 0.7164, 0.4665]], "relaxed_in": "r²SCAN+rVV10", "starting_structure": "a measured one from the Crystallography Open Database"}, "values": {"host_band_gap_eV": 3.69, "stable_charges": [1, -1], "transition_levels": [{"charges": "+1/-1", "above_valence_band_eV": 1.84, "below_conduction_band_eV": 1.85}], "formation_energy_with_fermi_level_at_valence_band_top_eV": {"+1": -0.28, "0": 1.77, "-1": 3.4}, "formation_energy_with_fermi_level_in_mid_gap_eV": 1.55, "growth_for_these_energies": {"chemical_potentials_from_elements_at_0_K_eV": {"F": -3.29, "O": -2.56}, "in_equilibrium_with": ["the phases into which the crystal would decompose, in its place", "elemental C", "solid CH₄ from the Materials Project", "solid H₂O from the Materials Project", "solid (H₃O)F from the Materials Project"]}, "capture_of_a_carrier": {"charge_before": 0, "captures": "hole", "zero_phonon_line_eV": 2.05, "relaxation_energy_eV": 0.3, "mean_phonon_energy_meV": 125, "huang_rhys_factor": null, "classical_barrier_to_nonradiative_capture_eV": 2.56, "emission_peak_if_radiative_eV": 1.75, "emission_width_at_300_K_eV": 0.46}}, "ground_state": {"method": "r²SCAN+rVV10", "program": "our DFT code", "energy_above_hull_meV_per_atom": 169, "magnetic_order": "none"}, "notes_on_the_results": {"notes": ["Aligned by the mean electrostatic potential, HSE06's valence-band top lies 0.36 eV below r²SCAN+rVV10's, and its conduction-band bottom 0.40 eV above r²SCAN+rVV10's, whose gap is 2.93 eV with the supercell's settings. Unless it is said below, a deep level stays put while those edges move, so its depth changes by that edge's shift.", "The level (+1/−1) takes more than one electron at once (negative U), and there the charge 0 lies 0.21 eV higher.", "At a charge of +1, it has 1 C at 1.37 Å, where O had 1 H at 0.99 Å and 1 C at 1.34 Å (of which 1 H is now 1.94 Å away), and one H atom has moved 1.0 Å away from the defect's site. At a charge of −1, it has 1 H at 1.12 Å, where O had 1 H at 0.99 Å (of which 1 H is now 2.29 Å away), and lies 1.7 Å off the site, and 2 H atoms have moved 1.0 to 1.1 Å off their sites.", "By these energies the crystal can't form from H₂ and O₂ at 1000 K and 1 bar (−0.71 eV for H and −1.10 eV for O), so, of the growths that its competing phases allow, the one that needs the least of those gases is taken, whether or not it is the best. These energies put the crystal 169 meV per atom above its competing phases of other formulas, so it is taken as level with them, which narrows the chemical potentials' range or fixes them.", "At a charge of 0 the defect can capture a hole from the valence-band top, which frees 2.05 eV. The atoms then move, by 2.2 amu^½ Å in mass-weighted distance, and give 0.30 eV to phonons, so the emission peaks at 1.75 eV. Of that relaxation, 0.08 eV is the correction for the cell's size, mostly for the ions' polarisation beyond it. The motion and its forces are only those within the cell. By the forces that set off that motion, the phonons' mean energy is 125 meV, and so the Huang–Rhys factor is 2.4. That makes the band 0.46 eV wide at half its height in the cold, and 0.46 eV at 300 K. The two states' parabolas cross 2.6 eV up, which is the classical barrier to capture without light. Any error in HSE06's gap passes into these energies. This capture is at the level (+1/0), 2.05 eV above the valence-band top and 1.64 eV below the conduction-band bottom. That isn't among the levels above, since the state at a charge of 0 misses being stable by 0.21 eV where it comes nearest. In that state, with one unpaired electron and 30% of the atoms' spin on one C, it has 1 C at 1.36 Å, where O had 1 H at 0.99 Å and 1 C at 1.34 Å (of which 1 H is now 2.09 Å away), and one H atom has moved 1.1 Å away from the defect's site. Stiff modes rule the phonons' mean energy, and far softer ones the atoms' motion, so that Huang–Rhys factor can't be trusted. The hole is taken from its band's edge, though by this method it first traps itself in this crystal, by perhaps 0.26 eV, which would lower the zero-phonon line by as much. In our tests in GaN, this method's emission peaks were 0.15 to 0.9 eV too low.", "At a charge of +1 and 0 at least one starting structure didn't settle, or rearranged the whole cell, and is left out.", "With the Fermi level less than 0.28 eV above the valence-band top, or less than 0.29 eV below the conduction-band bottom, its energy is below zero, so it would form until it had pushed the Fermi level back. No growth is in equilibrium with so unstable a crystal. Its own atoms' chemical potentials are on average 0.17 eV higher than those that are used, and one element's may be many times that, which would shift the formation energies, but not the levels.", "Only the nearest neighbours are listed, so longer bonds may be left out. HSE06 often makes so wide a gap too narrow, by a few tenths of an eV or, in the widest, by over 2 eV, so levels may lie further from one edge or both than is given, and one just inside the true gap may be missed. The edges' error also passes into the formation energies of charged states, and of those with a shallow or localised carrier.", "The remaining notes are on the crystal's structure and ground state.", "Its volume ends 5% smaller than in the measured structure from which it began. The calculation leaves out thermal and zero-point expansion."], "on_the_method": {"known_error": "Twenty donors' levels were 0.15 eV from measured ones on average, but the seven deeper than 0.1 eV were 0.4 off and the worst 1.4; formation energies were 0.5 eV off for Schottky and Frenkel pairs, nearly all in halides, and a like calculation of neutral oxygen vacancies was 0.8 eV off."}}, "run_times": {"this_property": ["Our DFT code, r²SCAN single point, 2 runs (72 atoms): 7 s (18 k-points) and 13 s (60 k-points) on 16 vCPUs (AMD EPYC).", "Our DFT code, r²SCAN single point with band energies, 3 runs (72 atoms): from 7 s (36 k-points, bands at 4 k-points) to 21 s (18 k-points, bands at 68 k-points) on 16 vCPUs (AMD EPYC), summing to 36 s.", "Our DFT code, HSE06 single point (72 atoms, 18 k-points): 1.9 min on 32 vCPUs (AMD EPYC).", "Our DFT code, r²SCAN DFPT Γ-point phonons, permittivity and Born charges with their ground state (72 atoms, 24 k-points, further k-points of its own for the field's response): 3.5 min on 16 vCPUs (AMD EPYC).", "pydefect, finite-size charge corrections, 14 runs: 2 to 3 s each on 4 vCPUs, summing to 37 s.", "Its runs, timed or not, include those on the perfect crystal, and any on an element, but not those behind its hull of competing phases."]}}